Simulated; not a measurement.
{"formula": "ZnAlON", "space_group": "Pca2_1", "property": "infrared spectrum", "method": {"name": "r²SCAN, from the harmonic vibrations at Γ and the Born charges", "program": "dft", "known_error": "In our tests of r²SCAN on 200 measured infrared and Raman lines of 41 crystals, half of the frequencies were within 1.6% and nine in ten within 7%, soft ones worst, but no intensity was compared with a measurement."}, "notes": ["By symmetry, the optical modes are 12A2, seen in Raman spectra alone; and 11A1 + 11B1 + 11B2, seen in both Raman and infrared spectra.", "Only a few kinds of bond are examined in naming a mode's motion, so it may also stretch others.", "The lines are at their harmonic, transverse frequencies. Stability away from Γ wasn't calculated. Intensities are areas, averaged over directions and for a mole of the formula as it's written. A relative one has the largest as 100, and is null where symmetry forbids the line. Brackets give the direction of the field that is absorbed. Only the main shares of the kinetic energy are given.", "The remaining notes are on the crystal's structure and ground state.", "The gap in r²SCAN is typically 20 to 30% too narrow, by our tests."], "caution": "Some of these results are doubtful; see the notes after them.", "structure": {"cell": {"a": 5.477, "b": 6.311, "c": 5.097}, "sites": [["Zn", "4a", 0.0759, 0.1397, 0], ["Al", "4a", 0.0864, 0.6173, 0.0008], ["O", "4a", 0.0664, 0.1388, 0.4019], ["N", "4a", 0.0964, 0.6099, 0.3679]], "relaxed_in": "r²SCAN", "starting_structure": "a calculated one from the Open Quantum Materials Database"}, "values": {"infrared_active_lines": 33, "strongest_line_cm-1": 699, "its_intensity_km_per_mol": 526, "total_intensity_km_per_mol": 2982, "highest_polar_longitudinal_frequency_cm-1": 847, "lines": [{"frequency_cm-1": 126, "symmetry": "B1 (∥ a)", "relative_intensity": 0, "raman_active": true, "kinetic_energy": "Zn 75%"}, {"frequency_cm-1": 127, "symmetry": "A1 (∥ c)", "relative_intensity": 0, "raman_active": true, "kinetic_energy": "Zn 84%"}, {"frequency_cm-1": 133, "symmetry": "A2", "relative_intensity": null, "raman_active": true, "kinetic_energy": "Zn 85%"}, {"frequency_cm-1": 141, "symmetry": "B2 (∥ b)", "relative_intensity": 0, "raman_active": true, "kinetic_energy": "Zn 93%"}, {"frequency_cm-1": 154, "symmetry": "A2", "relative_intensity": null, "raman_active": true, "kinetic_energy": "Zn 87%"}, {"frequency_cm-1": 170, "symmetry": "A1 (∥ c)", "relative_intensity": 3, "raman_active": true, "kinetic_energy": "Zn 69%, Al 19%"}, {"frequency_cm-1": 170, "symmetry": "A2", "relative_intensity": null, "raman_active": true, "kinetic_energy": "Zn 85%"}, {"frequency_cm-1": 196, "symmetry": "B2 (∥ b)", "relative_intensity": 0, "raman_active": true, "kinetic_energy": "Zn 95%"}, {"frequency_cm-1": 197, "symmetry": "B1 (∥ a)", "relative_intensity": 0, "raman_active": true, "kinetic_energy": "Zn 95%"}, {"frequency_cm-1": 198, "symmetry": "A1 (∥ c)", "relative_intensity": 5, "raman_active": true, "kinetic_energy": "Zn 60%, Al 24%"}, {"frequency_cm-1": 215, "symmetry": "B1 (∥ a)", "relative_intensity": 4, "raman_active": true, "kinetic_energy": "Al 41%, Zn 39%, N 19%"}, {"frequency_cm-1": 301, "symmetry": "B2 (∥ b)", "relative_intensity": 7, "raman_active": true, "kinetic_energy": "Al 35%, Zn 35%, O 16%"}, {"frequency_cm-1": 303, "symmetry": "A1 (∥ c)", "relative_intensity": 0, "raman_active": true, "kinetic_energy": "Al 53%, O 17%, N 16%"}, {"frequency_cm-1": 334, "symmetry": "A2", "relative_intensity": null, "raman_active": true, "kinetic_energy": "Al 51%, O 26%, N 16%"}, {"frequency_cm-1": 345, "symmetry": "B2 (∥ b)", "relative_intensity": 2, "raman_active": true, "kinetic_energy": "Al 53%, O 22%, N 16%"}, {"frequency_cm-1": 351, "symmetry": "A2", "relative_intensity": null, "raman_active": true, "kinetic_energy": "Al 49%, O 26%, Zn 18%"}, {"frequency_cm-1": 356, "symmetry": "B1 (∥ a)", "relative_intensity": 0, "raman_active": true, "kinetic_energy": "Al 50%, Zn 22%, O 21%"}, {"frequency_cm-1": 364, "symmetry": "A1 (∥ c)", "relative_intensity": 49, "raman_active": true, "kinetic_energy": "O 74%, Al 19%"}, {"frequency_cm-1": 390, "symmetry": "A1 (∥ c)", "relative_intensity": 13, "raman_active": true, "kinetic_energy": "Al 59%, O 31%"}, {"frequency_cm-1": 416, "symmetry": "B1 (∥ a)", "relative_intensity": 54, "raman_active": true, "kinetic_energy": "O 87%"}, {"frequency_cm-1": 424, "symmetry": "A2", "relative_intensity": null, "raman_active": true, "kinetic_energy": "O 64%, Al 31%"}, {"frequency_cm-1": 425, "symmetry": "B2 (∥ b)", "relative_intensity": 0, "raman_active": true, "kinetic_energy": "O 70%, Al 26%"}, {"frequency_cm-1": 436, "symmetry": "A2", "relative_intensity": null, "raman_active": true, "kinetic_energy": "Al 42%, O 27%, N 17%"}, {"frequency_cm-1": 452, "symmetry": "A1 (∥ c)", "relative_intensity": 2, "raman_active": true, "kinetic_energy": "O 80%"}, {"frequency_cm-1": 455, "symmetry": "B1 (∥ a)", "relative_intensity": 1, "raman_active": true, "kinetic_energy": "O 85%"}, {"frequency_cm-1": 456, "symmetry": "B2 (∥ b)", "relative_intensity": 10, "raman_active": true, "kinetic_energy": "O 48%, Al 39%"}, {"frequency_cm-1": 484, "symmetry": "A2", "relative_intensity": null, "raman_active": true, "kinetic_energy": "O 66%, Al 30%"}, {"frequency_cm-1": 498, "symmetry": "B2 (∥ b)", "relative_intensity": 38, "raman_active": true, "kinetic_energy": "O 55%, Al 37%"}, {"frequency_cm-1": 522, "symmetry": "B1 (∥ a)", "relative_intensity": 3, "raman_active": true, "kinetic_energy": "Al 77%"}, {"frequency_cm-1": 588, "symmetry": "A1 (∥ c)", "relative_intensity": 22, "raman_active": true, "kinetic_energy": "N 76%"}, {"frequency_cm-1": 600, "symmetry": "B1 (∥ a)", "relative_intensity": 22, "raman_active": true, "kinetic_energy": "Al 39%, N 31%, O 29%", "motion": "stretches Al–O"}, {"frequency_cm-1": 601, "symmetry": "A2", "relative_intensity": null, "raman_active": true, "kinetic_energy": "Al 35%, N 35%, O 29%", "motion": "stretches Al–O"}, {"frequency_cm-1": 614, "symmetry": "B2 (∥ b)", "relative_intensity": 89, "raman_active": true, "kinetic_energy": "O 51%, Al 39%", "motion": "stretches Al–O"}, {"frequency_cm-1": 625, "symmetry": "A2", "relative_intensity": null, "raman_active": true, "kinetic_energy": "N 47%, O 44%"}, {"frequency_cm-1": 633, "symmetry": "B1 (∥ a)", "relative_intensity": 0, "raman_active": true, "kinetic_energy": "N 45%, O 43%"}, {"frequency_cm-1": 660, "symmetry": "B2 (∥ b)", "relative_intensity": 0, "raman_active": true, "kinetic_energy": "N 81%"}, {"frequency_cm-1": 667, "symmetry": "A1 (∥ c)", "relative_intensity": 10, "raman_active": true, "kinetic_energy": "O 50%, Al 28%, N 22%", "motion": "stretches Al–O"}, {"frequency_cm-1": 699, "symmetry": "A1 (∥ c)", "relative_intensity": 100, "raman_active": true, "kinetic_energy": "N 66%, Al 27%", "motion": "stretches Al–N"}, {"frequency_cm-1": 711, "symmetry": "B1 (∥ a)", "relative_intensity": 91, "raman_active": true, "kinetic_energy": "N 71%, Al 28%", "motion": "stretches Al–N"}, {"frequency_cm-1": 718, "symmetry": "A2", "relative_intensity": null, "raman_active": true, "kinetic_energy": "N 79%, Al 20%", "motion": "stretches Al–N"}, {"frequency_cm-1": 725, "symmetry": "B2 (∥ b)", "relative_intensity": 19, "raman_active": true, "kinetic_energy": "N 71%, Al 22%", "motion": "stretches Al–N"}, {"frequency_cm-1": 726, "symmetry": "A1 (∥ c)", "relative_intensity": 0, "raman_active": true, "kinetic_energy": "N 75%, Al 20%", "motion": "stretches Al–N"}, {"frequency_cm-1": 744, "symmetry": "A2", "relative_intensity": null, "raman_active": true, "kinetic_energy": "N 82%, Al 16%", "motion": "stretches Al–N"}, {"frequency_cm-1": 747, "symmetry": "B1 (∥ a)", "relative_intensity": 11, "raman_active": true, "kinetic_energy": "N 93%", "motion": "stretches Al–N"}, {"frequency_cm-1": 763, "symmetry": "B2 (∥ b)", "relative_intensity": 11, "raman_active": true, "kinetic_energy": "N 83%", "motion": "stretches Al–N"}]}, "ground_state": {"method": "r²SCAN", "program": "dft", "energy_above_hull_meV_per_atom": 9, "magnetic_order": "none"}, "notes_on_the_results": {"notes": ["The second strongest line, at 711 cm⁻¹, is 91% as strong as the strongest, so a small error could make them change places.", "The Born charges, as means over directions and each element's atoms, are 2.06 for Zn, 2.54 for Al, −2.22 for O and −2.38 for N.", "The remaining notes are on the crystal's structure and ground state.", "The crystal lies 9 meV per atom above another structure of this formula, one from OQMD in space group Pmc2_1."]}, "run_times": {"this_property": ["r²SCAN DFPT Γ-point phonons, permittivity and Born charges with their ground state (16 atoms, 96 k-points, further k-points of its own for the field's response): 36 s on 16 vCPUs (AMD EPYC)."]}}